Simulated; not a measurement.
{"step": "Rh(acac)(cod)* → Rh(CH3C(O)CHC(CH2)O)(cod)* + H*", "abbreviations": {"acac": "acetylacetonate, C5H7O2", "cod": "1,5-cyclooctadiene, C8H12"}, "face": "Rh(100)", "about": "Part of a network of reactions for the thermal atomic layer deposition of Rh on itself. The slab was cut from the crystal at rev-vdW-DF2's lattice (a = 3.811 Å), and is 7.6 Å thick, with its lowest 60% of atoms held. In rev-vdW-DF2 its surface energy is 14% above that of the lowest face that was tried, (111). In rev-vdW-DF2's tests of this slab with Cl, CO and an adatom, a finer k-mesh than the energies' moved an energy of adsorption by up to 0.01 eV (0.6%), a wider cell (where the site was the same) by 0.007 eV (0.4%), and more held layers by 0.02 eV (1.1%), where the percentages are of those energies' mean size.", "method": "Plane-wave PAW DFT in our DFT code. rev-vdW-DF2 made the structures and vibrations, from starts that learned potentials proposed, and r²SCAN+rVV10, optB88-vdW and RPBE are single points on those structures. optB88-vdW is close kin to rev-vdW-DF2, so their agreement shows little, and RPBE has no dispersion, so it binds large fragments too weakly. A star marks what is adsorbed. Each fragment is alone in its cell on a clean face, where a film that grows is crowded and rough. Energies are electronic, with no zero-point energy unless they say so. The slab is Rh125, with its lowest 75 atoms held, in a cell of 1.82 nm² by 27.5 Å, with a dipole correction. Its k-mesh is 2×2 shifted for structures and 3×3 shifted for energies, which are extrapolated from a Gaussian smearing of 0.2 eV. Each energy had a search for lower electronic states. rev-vdW-DF2's also tested for a magnet, and the other methods have spin only where it found one. Wavenumbers are with the slab held still, so by the reduced mass the stretch of a bond to one of its atoms is too low, by up to about half where that atom is much the lighter. Reactants and products are each at their lowest found, and apart, from runs that aren't among those timed here. For a metal complex that any cycle doses, a whole silane, H2, O2, O3 and N2O, that is only among the forms in which it lands from the gas. Free molecules and solids were relaxed in rev-vdW-DF2 too, in cells and meshes of their own, and each method has one cutoff for them and the slab. Atoms count as bonded within 1.22 times the sum of their covalent radii plus 0.1 Å, and hollows of different stacking aren't told apart.", "search": "The learned potential PET-MAD began 18 scans and 40 guesses with the bonds half made, and refined the lowest, which it also tried at 24 other places. Another learned potential climbed from 32 copies of the lowest tops. DFT tried 2 of the lowest paths, and a lower one may exist. Moves between sites and conformers are taken to be faster than the step. One calculator jumped between all these structures, which is the likely cause of any warning on its trajectory's energy.", "known_errors": ["Against 15 barriers of small molecules on Ru, Rh, Ir and NiAl, derived from measurements (three are those of functionals that match molecular beams, one of them RPBE), the mean absolute error was 0.41 eV (46% of the mean size) in rev-vdW-DF2, 0.50 (55%) in r²SCAN+rVV10, 0.35 (39%) in optB88-vdW and 0.16 (18%) in RPBE. On average rev-vdW-DF2 put the 7 from the gas 0.56 eV (77%) too low, the 5 splittings on the surface 0.29 eV (31%) too low and the 3 recombinations 0.28 eV (22%) too high. In rev-vdW-DF2, 29 differences between them of over 0.2 eV (0.87 on average) were 58% off, and 86% had the right sign. So rev-vdW-DF2 missed our pass mark (0.2 eV and 25%, with differences under 50% off and 85% right in sign). RPBE met it. Trends between faces are barely tested. No measured case had a halogen, a precursor or a large ligand, or was on Mo or a silicide.", "In all 26 whole reactions that were checked against tabulated enthalpies (of metal halides, carbonyls and RuO₄), all four methods put the way from the gaseous precursor to the film too far uphill, by a mean 1.6 to 1.9 eV a molecule (47% to 57% of the mean size). Their spread doesn't show this error, and how it's shared among the steps is unknown.", "A random 162 steps were searched again on PET-MAD alone, about three times as hard and from another seed. In rev-vdW-DF2 its top was over 0.1 eV lower (about 14% of a typical barrier) in 24, and that much higher in 11. Only 10 of the lower ones were converged saddles that lead to the products, and those were at most 0.5 eV lower.", "As a test of the program alone, VASP made r²SCAN+rVV10 single points on the same structures for 1099 steps of smaller fragments without spin. Its barriers differed from our DFT code's by a mean 0.004 eV (0.6% of their mean size), and by at most 0.03."], "outcome": "The top is a saddle that was converged on DFT's forces, with a negative curvature along its mode. DFT relaxations from its two sides gave the structures before and after it. Those could stop at 0.05 eV/Å, so either may be a shelf and no true minimum.", "top_above_the_reactants_eV": {"rev-vdW-DF2": 0.57, "r²SCAN+rVV10": 0.49, "optB88-vdW": 0.64, "RPBE": 0.88, "range": "0.39 eV, 60% of their mean size (0.15 eV without RPBE)"}, "top_above_the_free_molecule_eV": {"rev-vdW-DF2": -2.7, "r²SCAN+rVV10": -3.51, "optB88-vdW": -2.59, "RPBE": 0.9, "range": "4.41 eV, 182% of their mean size (0.92 eV without RPBE)", "signs": "differ, but only by RPBE's"}, "reaction_energy_eV": {"rev-vdW-DF2": -0.3, "r²SCAN+rVV10": -0.35, "optB88-vdW": -0.28, "RPBE": -0.33, "range": "0.07 eV, 22% of their mean size (0.07 eV without RPBE)", "signs": "agree"}, "rates": {"about": "By transition-state theory, at kT/h over the highest in free energy of the top and the two sides, with no tunnelling, diffusion or count of equivalent paths. Where two fragments meet, a constant is per site, and is to be multiplied by both coverages. The adsorbate's atoms vibrate harmonically on a rigid slab, with imaginary modes and those under 50 cm⁻¹ raised to that, which understates the entropy of what is loosely bound.", "°C": [200, 300, 400], "forward": {"rev-vdW-DF2_zero_point_change_to_the_top_eV": -0.18, "rev-vdW-DF2_prefactor_over_the_top_at_300_°C_per_s": "1.4e+12", "log10_rate_constant_per_s": {"rev-vdW-DF2": [8.0, 8.7, 9.3], "r²SCAN+rVV10": [8.8, 9.4, 9.9], "optB88-vdW": [7.2, 8.1, 8.7], "RPBE": [4.7, 6.0, 7.0], "range": [4.1, 3.4, 2.9], "range_without_RPBE": [1.6, 1.3, 1.2]}}, "backward": {"rev-vdW-DF2_zero_point_change_to_the_top_eV": -0.02, "rev-vdW-DF2_prefactor_over_the_top_at_300_°C_per_s": "6.1e+11", "log10_rate_constant_per_s": {"rev-vdW-DF2": [2.7, 4.3, 5.4], "r²SCAN+rVV10": [3.0, 4.5, 5.6], "optB88-vdW": [2.1, 3.8, 5.0], "RPBE": [-0.9, 1.3, 2.9], "range": [3.9, 3.2, 2.7], "range_without_RPBE": [0.9, 0.7, 0.6]}}, "from_the_gas": {"about": "Of an ideal gas that is trapped at every collision, and then either leaves or takes this step, on 15 sites a nm².", "collisions_per_site_and_s_at_10_Pa": [4600.0, 4200.0, 3800.0], "log10_chance_per_collision": {"rev-vdW-DF2": [0.0, 0.0, 0.0], "r²SCAN+rVV10": [0.0, 0.0, 0.0], "optB88-vdW": [0.0, 0.0, 0.0], "RPBE": [-14.7, -13.4, -12.5], "range": [14.7, 13.4, 12.5], "range_without_RPBE": [0.0, 0.0, 0.0]}}}, "in_rev-vdW-DF2": {"apart": {"Rh(acac)(cod)*": "Rh to 4 Rh; C to 1 Rh (×3); O to 1 Rh (×2); C to 2 Rh; H to 1 Rh", "Rh(CH3C(O)CHC(CH2)O)(cod)*": "Rh to 4 Rh; C to 1 Rh (×2); O to 1 Rh (×2); C to 2 Rh", "H*": "H to 2 Rh"}, "along_the_path": {"before": {"eV_against_the_top_on_the_structures_mesh": -0.51, "parting_C11–H14_Å": 1.1, "bonded": "Rh to 4 Rh; C to 1 Rh (×3); O to 1 Rh (×2); C to 2 Rh"}, "top": {"eV_against_the_top_on_the_structures_mesh": 0.0, "parting_C11–H14_Å": 1.48, "bonded": "Rh to 4 Rh; C to 1 Rh (×5); O to 1 Rh (×2); H to 2 Rh"}, "after": {"eV_against_the_top_on_the_structures_mesh": -0.64, "parting_C11–H14_Å": 3.12, "bonded": "Rh to 4 Rh; C to 1 Rh (×5); O to 1 Rh (×2); H to 2 Rh"}}, "at_the_top": {"bonds_to_the_slab_Å": {"Rh1–Rh(s)": [2.7, 2.73, 2.74, 2.76], "C6–Rh(s)": [2.29], "O7–Rh(s)": [2.06], "C8–Rh(s)": [2.2], "C10–Rh(s)": [2.15], "C11–Rh(s)": [2.25], "H14–Rh(s)": [1.76, 1.91], "O15–Rh(s)": [2.13], "C16–Rh(s)": [2.14]}, "own_bonds_Å": {"C2–C6": 1.51, "Rh1–O7": 2.32, "C6–O7": 1.35, "C6–C8": 1.43, "C8–C10": 1.46, "C10–C11": 1.46, "Rh1–O15": 2.2, "C10–O15": 1.35, "Rh1–C18": 2.1, "C16–C18": 1.47, "C18–C20": 1.53, "C20–C23": 1.53, "Rh1–C26": 2.14, "C23–C26": 1.51, "Rh1–C28": 2.15, "C26–C28": 1.42, "C28–C30": 1.51, "C16–C33": 1.51, "C30–C33": 1.54}, "bader_charge_e": -0.5, "bader_charges_e": {"Rh1": 0.48, "C2": 0.02, "C6": 0.55, "O7": -1.02, "C8": -0.08, "C10": 0.55, "C11": -0.09, "O15": -1.03, "C16": -0.09, "C18": -0.07, "C20": 0.05, "C23": 0.05, "C26": -0.09, "C28": -0.09, "C30": 0.03, "C33": 0.03}, "work_function_eV": {"clean": 5.37, "with_it": 4.28}, "d_band_centre_of_the_bonded_atoms_when_clean_eV": -1.69, "largest_move_of_a_slab_atom_Å": 0.26, "wavenumbers_cm-1": "636i 59 74 76 98 113 117 124 145 160 182 195 210 218 234 239 253 271 289 308 327 338 363 369 384 417 430 443 480 496 497 522 559 593 639 654 661 756 764 787 805 815 839 848 851 869 881 886 942 953 956 972 986 987 1019 1019 1031 1042 1080 1103 1109 1137 1158 1179 1206 1212 1214 1253 1258 1266 1278 1292 1303 1310 1340 1341 1350 1362 1363 1396 1400 1401 1410 1415 1426 1433 1449 2655 2789 2810 2866 2873 2888 2899 2921 2930 2931 2933 2964 2985 3010 3026 3033 3048 3095", "structure_Å": "Rh1 0.00 0.00 2.00; C2 -3.39 -2.94 2.91; H3 -4.49 -2.94 2.99; H4 -2.95 -2.96 3.93; H5 -3.06 -3.86 2.40; C6 -2.88 -1.72 2.19; O7 -1.55 -1.73 1.99; C8 -3.67 -0.52 2.19; H9 -4.66 -0.61 2.65; C10 -3.17 0.86 2.11; C11 -4.09 1.95 2.39; H12 -5.06 1.70 2.81; H13 -3.61 2.83 2.83; H14 -4.48 2.77 1.22; O15 -1.86 1.18 2.10; C16 2.13 1.86 2.24; H17 2.48 2.91 2.10; C18 0.77 1.78 2.80; H19 0.13 2.58 2.38; C20 0.52 1.71 4.32; H21 -0.55 1.90 4.47; H22 1.06 2.53 4.81; C23 0.86 0.34 4.93; H24 0.24 0.17 5.83; H25 1.91 0.31 5.28; C26 0.62 -0.75 3.91; H27 -0.11 -1.52 4.16; C28 1.61 -1.08 2.94; H29 1.59 -2.12 2.57; C30 3.01 -0.50 2.95; H31 3.54 -0.93 2.06; H32 3.55 -0.91 3.82; C33 3.20 1.03 2.92; H34 4.18 1.24 2.44; H35 3.30 1.42 3.95; Rh(s) 1.43 -1.32 0.05; Rh(s) 1.54 1.39 0.23; Rh(s) -1.26 -1.37 -0.01; Rh(s) -1.25 1.42 0.08; Rh(s) -3.94 -1.38 0.18; Rh(s) -4.02 1.40 0.22; Rh(s) -3.97 4.13 -0.02"}}, "notes": ["Whatever has over nine atoms other than H is in a wider cell than the rest. Each energy is taken against its own cell's clean slab."], "doubts": ["Some of these results are doubtful; see the notes after them."], "notes_on_the_results": {"doubts": ["Rh(CH3C(O)CHC(CH2)O)(cod)* is 0.20 eV higher in rev-vdW-DF2 in the lowest pose found with no bond past the usual limit."]}, "run_times": ["a search for a fragment's poses with the learned potential PET-MAD (160 atoms): 2,847 s on 16 vCPUs (AMD EPYC).", "a search for a step's saddles with the learned potential PET-MAD (160 atoms): 2,986 s on 16 vCPUs (AMD EPYC).", "rev-vdW-DF2 search for a saddle and its ends in our DFT code, with the learned potential PET-MAD choosing the steps, 2 runs (160 atoms): 5,896 to 8,349 s each on 16 vCPUs (Intel Xeon).", "rev-vdW-DF2 relaxation of a slab in our DFT code (125 atoms): 209 s on 16 vCPUs (Intel Xeon).", "a run of our DFT code that needed more memory, 2 runs (125 to 160 atoms): 269 to 1,071 s each on 16 vCPUs (AMD EPYC, Intel Xeon).", "rev-vdW-DF2 single point on a slab in our DFT code, with a search for lower electronic states, 2 runs (125 to 160 atoms): 492 to 957 s each on 32 vCPUs (AMD EPYC, Intel Xeon).", "r²SCAN+rVV10 single point on a slab in our DFT code, with a search for lower electronic states, 2 runs (125 to 160 atoms): 551 to 728 s each on 16 vCPUs (AMD EPYC, Intel Xeon).", "optB88-vdW single point on a slab in our DFT code, with a search for lower electronic states, 2 runs (125 to 160 atoms): 224 to 389 s each on 16 vCPUs (AMD EPYC, Intel Xeon).", "RPBE single point on a slab in our DFT code, with a search for lower electronic states, 2 runs (125 to 160 atoms): 101 to 210 s each on 16 vCPUs (AMD EPYC).", "rev-vdW-DF2 single point on a slab in our DFT code, with a search for lower electronic states (125 atoms): 273 s on 16 vCPUs (Intel Xeon).", "searches for saddles and their ends with a learned potential, and not DFT (160 atoms): 27 s on one shared H100.", "rev-vdW-DF2 force constants of an adsorbate by finite differences in our DFT code, 6 runs (160 atoms): 1,755 to 4,491 s each on 16 vCPUs (AMD EPYC, Intel Xeon)."]}